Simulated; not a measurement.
{"film": "amorphous In–Ga–Zn oxide (In:Ga:Zn = 2:1:3)", "defect": "none", "method": "Plane-wave PAW DFT in VASP 6.6.1, with the potentials In_d, Ga_d_GW, Zn, O and H, at 450 eV, in a periodic amorphous cell of about 72 metal atoms, made self-consistent at the one k-point (¼, ¼, ¼). Each run begins with a rough one in PBEsol, which in a charged cell gives a BRMIX warning, as it starts from neutral atoms. Every run is a single point at a structure that r²SCAN relaxed in our DFT code, in a cell that a learned potential had quenched. r²SCAN and LAK are meta-GGAs, and HSE06 is a screened hybrid. A quadrupole coupling, as NMR sees it, is C_Q = eQV_zz/h, where V_zz is the largest principal value in size of the electric field gradient at the nucleus, with the atoms at rest and no spin. η is that tensor's asymmetry, from 0 to 1, and near 1 the sign of C_Q means little. Q is 2.85783 for ²H, −25.58 for ¹⁷O, 772 for ¹¹⁵In, 107 for ⁷¹Ga and 122 for ⁶⁷Zn, in mb (Pyykkö, Mol. Phys. 116, 1328, 2018), the last good to 8%. The cores are frozen, so their polarisation is left out. Semicore r²SCAN frees the s and p shells under the metals' d shells, with their _sv_GW potentials at 520 eV. In, Ga and Zn count as bonded to O within 2.65, 2.35 and 2.5 Å, and to H within 2.45, 2.2 and 2.25, and H to O within 1.3.", "film's_making": "The film is modelled by 7 cubic, periodic and stoichiometric cells of 162 atoms, with no surface and no hydrogen of their own. A learned potential cooled each from a melt, at 10 K/ps from 1,900 to 700 K, at no pressure. 3 more of this film's cells were dropped for beginning to crystallise. r²SCAN relaxed the cells to zero pressure, though a cube keeps a shear stress of about 1 GPa, and aged them: it put a vacancy (neutral, and +2) or a proton at each O, or a hydride beside each metal atom, relaxed, undid that and relaxed again, and kept any form that was over 0.04 eV lower with no O–O or metal–metal bond. A wider search can still find lower ones. A sputtered or ALD film isn't made so, and its structure may differ.", "known_errors": "Against PySCF's r²SCAN with all electrons in 11 small molecules, the gradients at In, Ga and Zn were on average 10 to 12% too small with the usual potentials, and 2 to 4% with semicore ones, which free the next s and p shells. With either they were about 4% too small at O, and 3% too large at H. In four cells of amorphous InGaZnO₄, semicore potentials raised In's by 10%, Ga's by 9% and Zn's by 4%. No value here is corrected for that. In five defects' cells with the usual potentials, a cutoff of 600 eV or four k-points moved an element's in r²SCAN by under 1% on average. No larger cell was tried, and no second code has repeated a film.", "lab_check": "Against seven measured couplings of Zn, Ga and O in crystalline oxides and hydroxides, r²SCAN's median miss was 20%, which misses our bar of 15%, LAK's 20% and HSE06's 18%. r²SCAN's were 20 to 26% too small at three Ga, 43% at the one Zn, and up to 17% too large at three O. With semicore potentials, which we tried afterwards, its median miss was 18%. We found none at In or H, or in a film.", "series": "Quadrupole couplings: perfect cells of amorphous In–Ga–Zn oxide (In:Ga:Zn = 2:1:3)", "cell": {"name": "cell 1", "atoms": "In24 Ga12 Zn36 O90", "side_Å": 12.56, "film's_density_g/cm³": 6.06}, "¹¹⁵In": {"columns": "the atom (and its neighbours), its shortest and longest bonds in Å, C_Q in MHz in r²SCAN, LAK, HSE06 and semicore r²SCAN, and η in r²SCAN", "rows": ["0 (6 O) 2.14 2.32 -158 -156 -167 -179 0.30", "1 (6 O) 2.12 2.30 116 117 125 128 0.79", "2 (6 O) 2.08 2.43 -214 -214 -227 -225 0.77", "3 (6 O) 2.12 2.35 226 223 238 256 0.80", "4 (6 O) 2.10 2.30 -217 -216 -228 -229 0.83", "5 (5 O) 2.05 2.21 278 276 -293 312 0.99", "6 (6 O) 2.08 2.41 -257 -255 -271 -269 0.61", "7 (5 O) 2.04 2.28 -194 -191 -206 -227 0.61", "8 (6 O) 2.09 2.39 111 109 116 127 0.88", "9 (5 O) 2.14 2.28 223 219 234 237 0.43", "10 (5 O) 2.13 2.18 176 174 183 197 0.45", "11 (6 O) 2.07 2.36 -221 -220 -232 -238 0.38", "12 (6 O) 2.12 2.28 -192 -192 -203 -208 0.12", "13 (6 O) 2.11 2.46 -134 -132 -142 -147 0.30", "14 (6 O) 2.15 2.31 -104 -102 -109 -121 0.95", "15 (6 O) 2.11 2.52 -184 -184 -194 197 0.95", "16 (7 O) 2.12 2.52 183 183 192 -187 0.89", "17 (6 O) 2.10 2.44 357 356 375 388 0.25", "18 (6 O) 2.06 2.34 -155 -154 -164 -165 0.45", "19 (6 O) 2.09 2.25 -144 -143 -152 -145 0.35", "20 (6 O) 2.05 2.38 -304 -304 -323 -327 0.94", "21 (6 O) 2.09 2.36 -177 -176 -185 -185 0.91", "22 (5 O) 2.06 2.27 -232 -231 -245 -254 0.57", "23 (6 O) 2.10 2.61 -147 -145 -155 -156 0.90"], "mean_size_of_C_Q_MHz": {"all": {"r²SCAN": 196, "LAK": 195, "HSE06": 207, "semicore r²SCAN": 213}, "the 5 with 5 O": {"r²SCAN": 221, "LAK": 218, "HSE06": 232, "semicore r²SCAN": 245}, "the 18 with 6 O": {"r²SCAN": 190, "LAK": 189, "HSE06": 200, "semicore r²SCAN": 205}}}, "⁷¹Ga": {"columns": "the atom (and its neighbours), its shortest and longest bonds in Å, C_Q in MHz in r²SCAN, LAK, HSE06 and semicore r²SCAN, and η in r²SCAN", "rows": ["24 (4 O) 1.82 1.88 15.4 15.4 15.9 16.4 0.38", "25 (5 O) 1.88 2.01 22.0 22.3 22.7 23.9 0.17", "26 (5 O) 1.86 2.33 -16.5 -16.7 -17.1 -18.3 0.80", "27 (4 O) 1.82 1.85 16.9 16.8 17.4 18.2 0.46", "28 (5 O) 1.84 2.07 -13.9 -14.0 -14.5 -14.9 0.38", "29 (5 O) 1.86 2.02 18.9 19.0 19.4 20.3 0.51", "30 (4 O) 1.85 1.86 -5.2 -5.5 -5.6 -6.4 0.77", "31 (5 O) 1.87 2.08 -10.7 -10.8 -11.1 -11.4 0.57", "32 (4 O) 1.83 1.87 11.6 11.8 12.1 13.3 0.57", "33 (4 O) 1.83 1.88 -19.6 -19.8 -20.4 -21.9 0.17", "34 (5 O) 1.82 2.10 18.6 18.8 19.3 19.6 0.60", "35 (4 O) 1.80 1.86 -10.8 -10.8 -11.2 -12.2 0.59"], "mean_size_of_C_Q_MHz": {"all": {"r²SCAN": 15.0, "LAK": 15.1, "HSE06": 15.6, "semicore r²SCAN": 16.4}, "the 6 with 4 O": {"r²SCAN": 13.2, "LAK": 13.3, "HSE06": 13.8, "semicore r²SCAN": 14.7}, "the 6 with 5 O": {"r²SCAN": 16.8, "LAK": 16.9, "HSE06": 17.4, "semicore r²SCAN": 18.1}}}, "⁶⁷Zn": {"columns": "the atom (and its neighbours), its shortest and longest bonds in Å, C_Q in MHz in r²SCAN, LAK, HSE06 and semicore r²SCAN, and η in r²SCAN", "rows": ["36 (4 O) 1.87 2.16 -33.7 -34.1 -35.2 -34.9 0.51", "37 (3 O) 1.85 2.09 45.3 46.0 -47.3 47.7 0.96", "38 (4 O) 2.01 2.02 -15.7 -16.0 -16.3 -17.1 0.29", "39 (4 O) 1.94 2.04 -21.5 -21.8 -22.3 -22.5 0.42", "40 (4 O) 1.90 2.17 28.4 29.2 29.2 29.7 0.53", "41 (4 O) 1.90 2.11 24.9 25.3 25.3 25.4 0.67", "42 (4 O) 1.97 2.02 21.1 21.6 21.4 22.7 0.67", "43 (5 O) 1.92 2.50 -22.0 -22.4 -22.8 -22.4 0.53", "44 (4 O) 1.95 2.02 18.7 19.0 18.9 20.0 0.65", "45 (4 O) 1.96 2.08 18.4 18.8 18.9 19.1 0.96", "46 (4 O) 1.90 2.08 21.3 21.7 21.8 23.3 0.41", "47 (4 O) 1.91 2.00 -10.0 -10.2 -10.5 -9.8 0.79", "48 (4 O) 1.89 2.16 33.8 34.3 34.6 34.9 0.78", "49 (4 O) 1.94 2.21 28.0 28.8 28.7 29.0 0.80", "50 (5 O) 1.92 2.19 -27.5 -28.3 -28.7 -28.8 0.44", "51 (4 O) 1.93 1.99 -14.4 -14.6 -15.1 -14.6 0.50", "52 (4 O) 1.92 2.04 30.0 30.6 30.3 30.1 0.24", "53 (4 O) 1.98 2.08 17.0 17.4 17.3 18.0 0.43", "54 (3 O) 1.87 1.93 53.8 54.7 54.4 56.1 0.30", "55 (4 O) 1.92 2.14 24.0 24.4 24.9 24.6 0.77", "56 (4 O) 1.89 2.06 32.3 32.9 32.8 33.4 0.50", "57 (4 O) 1.95 2.06 15.9 16.3 16.1 16.6 0.47", "58 (5 O) 1.99 2.49 -20.2 -20.7 -20.9 -20.4 0.10", "59 (4 O) 1.88 2.07 -23.5 -23.9 -24.9 -24.6 0.25", "60 (4 O) 1.91 2.03 23.6 24.2 23.9 24.7 0.53", "61 (4 O) 1.94 2.00 20.9 21.4 21.2 22.1 0.14", "62 (4 O) 1.96 2.01 -10.5 -10.7 -11.0 -11.1 0.68", "63 (4 O) 1.92 1.98 11.6 11.8 11.8 12.3 0.22", "64 (4 O) 1.92 2.05 21.4 21.8 21.7 21.9 0.87", "65 (4 O) 1.91 2.08 -17.9 -18.3 -18.6 -18.7 0.61", "66 (4 O) 1.96 1.98 33.2 33.9 33.5 34.9 0.09", "67 (4 O) 1.94 2.02 13.1 13.5 -13.8 -14.4 1.00", "68 (4 O) 1.98 2.06 13.4 13.7 13.5 15.1 0.79", "69 (4 O) 1.95 2.06 26.7 27.3 26.9 28.6 0.47", "70 (5 O) 1.94 2.43 -19.2 -19.6 -19.9 -19.1 0.56", "71 (4 O) 1.90 2.08 18.2 18.6 18.7 18.4 0.91"], "mean_size_of_C_Q_MHz": {"all": {"r²SCAN": 23.1, "LAK": 23.5, "HSE06": 23.7, "semicore r²SCAN": 24.1}, "the 30 with 4 O": {"r²SCAN": 21.4, "LAK": 21.9, "HSE06": 22.0, "semicore r²SCAN": 22.4}, "the 4 with 5 O": {"r²SCAN": 22.3, "LAK": 22.7, "HSE06": 23.1, "semicore r²SCAN": 22.7}}}, "¹⁷O": {"columns": "the atom (and its neighbours), its shortest and longest bonds in Å, C_Q in MHz in r²SCAN, LAK, HSE06 and semicore r²SCAN, and η in r²SCAN", "rows": ["72 (In3Zn) 1.98 2.25 3.10 3.01 3.18 3.08 0.14", "73 (InZn3) 1.96 2.14 -2.01 -1.96 -2.14 -2.02 0.35", "74 (In2Zn2) 1.91 2.27 -2.50 -2.40 -2.59 -2.48 0.82", "75 (InZn3) 1.92 2.27 -1.58 -1.51 -1.58 -1.57 0.70", "76 (GaZn3) 1.88 2.06 -1.48 -1.36 -1.62 -1.50 0.33", "77 (InGa2Zn) 1.96 2.28 2.01 1.95 2.13 2.02 0.86", "78 (In2Zn) 1.94 2.13 4.67 4.39 4.92 4.66 0.58", "79 (InZn3) 1.95 2.27 5.04 4.80 5.18 5.02 0.37", "80 (In2Ga2) 1.99 2.33 1.37 1.32 1.45 1.36 0.74", "81 (InZn3) 1.88 2.31 -3.31 -3.22 -3.39 -3.28 0.70", "82 (GaZn3) 1.86 2.08 2.52 2.48 2.56 2.52 0.34", "83 (In2Zn2) 1.88 2.39 3.44 3.23 3.51 3.44 0.28", "84 (In2Zn2) 1.91 2.36 -1.95 -1.90 -2.10 -1.94 0.90", "85 (GaZn3) 1.83 2.19 -4.49 -4.32 -4.63 -4.48 0.52", "86 (In3Zn) 1.94 2.32 2.16 2.02 2.26 2.14 0.96", "87 (In2Zn2) 1.94 2.28 1.55 1.43 1.66 1.55 0.81", "88 (InZn3) 1.90 2.18 3.09 2.93 3.17 3.08 0.10", "89 (In3Zn) 1.97 2.30 -2.02 -1.86 -2.18 -2.01 0.47", "90 (Ga2Zn2) 1.84 2.08 1.99 1.87 2.04 1.99 0.08", "91 (In3Zn) 2.01 2.36 2.00 1.83 2.11 1.99 0.21", "92 (GaZn3) 1.86 2.14 -3.37 -3.24 -3.48 -3.37 0.75", "93 (InZn3) 1.96 2.12 1.64 1.45 1.77 1.63 0.26", "94 (InGaZn2) 1.88 2.21 2.57 2.47 2.66 2.57 0.60", "95 (InGaZn) 1.82 2.05 4.64 4.41 4.80 4.64 0.36", "96 (InZn3) 1.94 2.12 3.79 3.69 3.86 3.76 0.71", "97 (InZn3) 1.97 2.14 -2.51 -2.45 -2.58 -2.49 0.30", "98 (In2Ga) 1.87 2.15 4.20 4.02 4.37 4.19 0.27", "99 (InZn3) 1.90 2.50 3.00 2.89 3.11 2.99 0.48", "100 (InGaZn) 1.86 2.17 2.87 2.71 2.97 2.87 0.52", "101 (InGa2) 1.84 2.20 3.89 3.67 4.03 3.89 0.85", "102 (In4) 2.09 2.52 1.69 1.57 1.83 1.70 0.56", "103 (InGaZn) 1.84 2.14 4.73 4.34 5.01 4.73 0.80", "104 (Zn4) 1.94 1.97 -1.67 -1.62 -1.71 -1.68 0.65", "105 (In2GaZn) 1.91 2.38 3.66 3.51 3.75 3.65 0.73", "106 (In2Zn) 1.92 2.06 5.13 4.73 5.37 5.13 0.41", "107 (In4) 2.13 2.25 -1.60 -1.62 -1.59 -1.59 0.87", "108 (In2Zn2) 1.91 2.43 -1.48 -1.40 -1.51 -1.48 0.88", "109 (InZn3) 1.97 2.18 -2.18 -2.13 -2.31 -2.16 0.62", "110 (In2GaZn) 1.86 2.35 -3.31 -3.14 -3.46 -3.33 0.84", "111 (In2Zn2) 1.94 2.25 2.66 2.50 2.82 2.65 0.65", "112 (In2GaZn) 1.93 2.27 -2.44 -2.34 -2.45 -2.43 0.30", "113 (In3Ga) 1.85 2.39 -3.19 -3.05 -3.30 -3.20 0.55", "114 (In3Zn) 2.06 2.43 5.20 4.93 5.39 5.19 0.36", "115 (In2Zn) 1.96 2.21 4.97 4.64 5.26 4.96 0.41", "116 (In2Zn2) 2.01 2.49 -2.81 -2.63 -3.07 -2.81 0.76", "117 (In2Zn) 1.89 2.12 3.84 3.51 4.10 3.83 0.82", "118 (In2Zn2) 1.98 2.21 2.18 2.18 2.16 2.15 0.52", "119 (In2Zn2) 2.01 2.30 -1.89 -1.83 -1.97 -1.86 0.48", "120 (InGaZn2) 1.97 2.17 -3.14 -3.00 -3.30 -3.14 0.62", "121 (InGaZn2) 1.87 2.18 2.04 2.00 2.10 2.04 0.66", "122 (In3Zn) 2.00 2.46 4.21 3.89 4.43 4.19 0.17", "123 (InGa2) 1.80 2.19 4.30 4.00 4.54 4.33 0.90", "124 (In2Zn2) 1.90 2.25 1.32 1.22 1.40 1.32 0.71", "125 (InZn3) 1.91 2.34 -2.39 -2.25 -2.48 -2.40 0.69", "126 (In3Zn) 2.07 2.24 3.04 2.87 3.23 3.03 0.64", "127 (GaZn2) 1.83 1.95 3.70 3.45 3.86 3.70 0.84", "128 (InGa2Zn) 1.83 2.30 3.56 3.48 3.66 3.57 0.74", "129 (InGaZn) 1.92 2.10 -3.40 -3.19 -3.62 -3.41 0.88", "130 (InGaZn2) 1.89 2.20 1.31 1.36 1.30 1.32 0.93", "131 (InGa3) 1.86 2.33 2.63 2.55 2.71 2.64 0.97", "132 (InZn3) 1.89 2.23 -2.70 -2.65 -2.76 -2.69 0.68", "133 (InGa2Zn) 1.87 2.31 2.17 2.03 2.22 2.18 0.84", "134 (In2GaZn) 1.96 2.41 1.64 1.56 1.75 1.65 0.94", "135 (Ga2Zn) 1.82 2.02 4.77 4.51 4.96 4.78 0.41", "136 (In2GaZn) 1.97 2.28 -2.70 -2.51 -2.82 -2.67 0.76", "137 (Ga2Zn) 1.85 1.91 4.93 4.66 5.07 4.93 0.28", "138 (InGaZn) 1.85 2.12 4.34 4.10 4.50 4.33 0.59", "139 (In2Ga) 1.82 2.15 5.55 5.29 5.77 5.56 0.47", "140 (In3Zn) 2.00 2.19 1.90 1.77 1.98 1.89 0.18", "141 (InGaZn2) 1.90 2.61 -1.76 -1.78 -1.81 -1.77 0.80", "142 (In2GaZn) 1.87 2.22 -2.66 -2.50 -2.82 -2.66 0.73", "143 (InZn2) 1.85 2.15 -3.14 -3.09 -3.20 -3.14 0.66", "144 (InZn3) 1.99 2.16 -2.61 -2.58 -2.68 -2.59 0.60", "145 (InGaZn) 1.85 2.21 4.41 4.09 4.62 4.43 0.54", "146 (InGaZn2) 1.89 2.52 3.41 3.31 3.47 3.41 0.91", "147 (In2Zn2) 1.97 2.22 -2.46 -2.34 -2.57 -2.45 0.61", "148 (In3Zn) 1.96 2.22 -2.20 -2.11 -2.27 -2.18 0.83", "149 (InZn3) 1.87 2.31 2.28 2.24 2.30 2.27 0.58", "150 (InGaZn2) 1.92 2.23 1.96 -1.80 2.10 1.96 0.93", "151 (GaZn2) 1.89 2.02 -1.99 -1.96 -2.04 -2.00 0.98", "152 (In2Zn2) 1.98 2.16 1.78 1.77 1.79 1.77 0.43", "153 (InGaZn) 1.83 2.08 5.21 4.85 5.45 5.22 0.73", "154 (InGaZn2) 1.90 2.19 -1.37 -1.31 -1.39 -1.37 0.20", "155 (In3Ga) 1.91 2.34 2.57 2.35 2.77 2.57 0.53", "156 (InGaZn2) 1.89 2.25 3.35 3.27 3.41 3.35 0.51", "157 (In2Zn2) 2.02 2.22 3.04 2.87 3.21 3.03 0.65", "158 (In2Ga) 1.85 2.34 -5.09 -4.90 -5.26 -5.09 0.75", "159 (In3Zn) 2.01 2.23 -1.01 -0.95 -1.10 -1.00 0.62", "160 (In2Zn2) 1.97 2.36 2.60 2.46 2.63 2.59 0.66", "161 (In3Zn2) 2.09 2.44 0.80 0.78 -0.89 0.78 0.94"], "mean_size_of_C_Q_MHz": {"all": {"r²SCAN": 2.9, "LAK": 2.76, "HSE06": 3.01, "semicore r²SCAN": 2.89}, "the 21 with 3 metals": {"r²SCAN": 4.27, "LAK": 4.02, "HSE06": 4.46, "semicore r²SCAN": 4.28}, "the 68 with 4 metals": {"r²SCAN": 2.5, "LAK": 2.39, "HSE06": 2.6, "semicore r²SCAN": 2.5}}}, "run_times": ["r²SCAN ground state, with core levels and field gradients, in VASP (162 atoms): 709 s on 16 vCPUs (AMD EPYC).", "LAK ground state, with core levels and field gradients, in VASP (162 atoms): 606 s on 16 vCPUs (AMD EPYC).", "HSE06 ground state, with core levels and field gradients, in VASP (162 atoms): 3,773 s on 16 vCPUs (AMD EPYC).", "semicore r²SCAN ground state, with core levels and field gradients, in VASP (162 atoms): 2,153 s on 16 vCPUs (Intel Xeon)."]}